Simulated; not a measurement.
{"formula": "KHSeO3", "space_group": "P-1", "property": "effective masses", "method": {"name": "r²SCAN without spin–orbit coupling or phonons, as the bare bands' conductivity masses, averaged over each edge's carriers at 300 K", "program": "The DFT code and BoltzTraP2 26.3.1", "known_error": "We have no test on bands as narrow as its holes', whose masses depend strongly on the functional, and whose real carriers often hop as small polarons, while in our tests the electrons' masses of 12 semiconductors were 8% off HSE06's."}, "notes": ["A carrier's mass is the harmonic mean over directions.", "The distance to the next band is the least at one k-point, among the states within 0.1 eV of the edge.", "Coordinates of k are in the reciprocal axes of the conventional cell.", "The remaining notes are on the crystal's structure and ground state.", "The gap in r²SCAN is typically 20 to 30% too narrow, by our tests."], "structure": {"cell": {"a": 5.001, "b": 5.723, "c": 6.697, "alpha": 109.57, "beta": 107.19, "gamma": 91.27}, "sites": [["K", "2i", 0.1401, 0.3606, 0.2755], ["H", "2i", 0.2391, 0.8992, 0.4524], ["Se", "2i", 0.4439, 0.1764, 0.8251], ["O", "2i", 0.2226, 0.8471, 0.1795], ["O", "2i", 0.2625, 0.8876, 0.602], ["O", "2i", 0.3449, 0.3955, 0.7177]], "relaxed_in": "r²SCAN", "starting_structure": "a calculated one from the Materials Project"}, "values": {"electron_mass_mₑ": 1.6, "electron_masses_by_direction_mₑ": {"at 8° from c": 1.1, "at 7° from the normal to the ac plane": 1.4, "at 8° from the normal to the bc plane": 4.3}, "electron_density_of_states_mass_mₑ": 2.8, "effective_density_of_conduction_states_at_300_K_per_cm3": 1.2e+20, "conduction_bottom_at": "near k = (0.43, 0.14, −0.03)", "distance_to_the_next_conduction_band_eV": 0.12, "hole_mass_mₑ": 4.0, "hole_masses_by_direction_mₑ": {"at 6° from [011]": 2.1, "at 6° from [01−1]": 4.2, "at 5° from the normal to the bc plane": 26}, "hole_density_of_states_mass_mₑ": 6.9, "effective_density_of_valence_states_at_300_K_per_cm3": 4.6e+20, "valence_top_at": "near k = (−0.31, 0.45, 0.11)", "distance_to_the_next_valence_band_eV": 0.55}, "ground_state": {"method": "r²SCAN", "program": "dft", "energy_above_hull_meV_per_atom": 0, "magnetic_order": "none"}, "run_times": {"this_property": ["r²SCAN single point with band energies, 5 runs (12 atoms, 60 k-points): from 7 s (bands at 265 k-points) to 13 s (bands at 320 k-points) on 16 vCPUs (AMD EPYC), summing to 49 s.", "r²SCAN single point with band energies (12 atoms, 60 k-points, bands at 2 k-points): 9 s on 4 vCPUs (AMD EPYC).", "BoltzTraP2, band interpolation and Boltzmann transport (12 atoms, 4 bands, 700 irreducible k-points): 17 s on 4 vCPUs (AMD EPYC).", "Together these used 15 vCPU-minutes."]}}